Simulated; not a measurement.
{"formula": "RbLi2MnCl6", "space_group": "P1", "property": "effective masses", "method": {"name": "r²SCAN+U+rVV10 without spin–orbit coupling or phonons, as the bare bands' conductivity masses, averaged over each edge's carriers at 300 K", "program": "The DFT code and BoltzTraP2 26.3.1"}, "notes": ["A carrier's mass is the harmonic mean over directions.", "The distance to the next band is the least at one k-point, among the states within 0.1 eV of the edge.", "A density-of-states mass is that of one band with both spins which would hold as many carriers.", "The moments are held in their order, which a real crystal may have lost at 300 K. Another order, even of nearly the same energy, can halve or double a heavy mass.", "These masses can depend strongly on the U, and with the same U two codes differed by a quarter in one of our tests. Real carriers in such a crystal may hop as small polarons, which are left out.", "Coordinates of k are in the reciprocal axes of the conventional cell.", "The remaining notes are on the crystal's structure and ground state.", "In our tests on five chlorides and bromides, the gap in r²SCAN with a U was up to 1.5 eV too narrow.", "r²SCAN+U+rVV10 can choose the wrong magnetic order, or give one to a crystal that really has none."], "caution": "Some of these results are doubtful; see the notes after them.", "values": {"electron_mass_mₑ": 6.1, "electron_masses_by_direction_mₑ": {"at 10° from a": 3.4, "at 20° from [01−1]": 6.6, "at 16° from [1−1−1]": 22}, "electron_density_of_states_mass_mₑ": 5.4, "effective_density_of_conduction_states_at_300_K_per_cm3": 3.1e+20, "conduction_bottom_at": "near k = (0.48, 0.17, 0.61)", "distance_to_the_next_conduction_band_of_its_spin_eV": "over 5", "distance_to_the_conduction_bottom_of_the_other_spin_eV": 2.61, "hole_mass_mₑ": 2.6, "hole_masses_by_direction_mₑ": {"at 19° from [1−1−1]": 1.4, "at 14° from [11−1]": 3.9, "at 16° from [1−11]": 6.5}, "hole_density_of_states_mass_mₑ": 1.8, "effective_density_of_valence_states_at_300_K_per_cm3": 6e+19, "valence_top_at": "Γ", "distance_to_the_next_valence_band_of_its_spin_eV": 0.36, "distance_to_the_valence_top_of_the_other_spin_eV": 0.43}, "structure": {"cell": {"a": 6.74, "b": 6.794, "c": 6.741, "alpha": 65.19, "beta": 64.68, "gamma": 61.41}, "sites": [["Rb", "1a", 0, 0, 0], ["Li", "1a", 0.2609, 1.1726, 0.3051], ["Li", "1a", 0.3801, 0.4081, 0.713], ["Mn", "1a", 0.7757, 0.7309, 0.7185], ["Cl", "1a", -0.0634, 1.0258, 0.5187], ["Cl", "1a", -0.0177, 0.5485, 0.9874], ["Cl", "1a", 0.1545, 0.4543, 0.4869], ["Cl", "1a", 0.4629, 0.0292, 0.9656], ["Cl", "1a", 0.5646, 0.4887, 0.9219], ["Cl", "1a", 0.5856, 0.8615, 0.4511]], "relaxed_in": "r²SCAN+U+rVV10 (U = 1.7 eV on Mn)", "starting_structure": "a calculated one from the Alexandria database"}, "ground_state": {"method": "r²SCAN+U+rVV10", "program": "dft", "energy_above_hull_meV_per_atom": 79, "magnetic_order": "ferromagnetic"}, "notes_on_the_results": {"notes": ["Electrons, whose edge lies at a point near k = (0.48, 0.17, 0.61): 3.42 mₑ at 10° from a, 6.58 at 20° from [01−1] and 22.4 at 16° from [1−1−1], with a harmonic mean of 6.13. Their density-of-states mass, that of one band with both spins which would hold as many carriers as all their valleys do, is 5.40 mₑ. At the edge's own wavevector, the next band of its spin lies 6.50 eV higher. Among the states within 0.1 eV of the edge, that vertical distance falls to about 5.53 eV. The other spin's edge lies about 2.61 eV higher.", "HSE06 puts the conduction bottom at zone-boundary point k = (0.5, 0, 0.5), so the electrons' masses may differ from these.", "The gap of these bands, 0.88 eV, is well under HSE06's, 1.90, but HSE06 can overstate the gaps of such compounds, so either may be the nearer.", "The remaining notes are on the crystal's structure and ground state.", "The crystal's relaxation moved far from the starting structure."], "on_the_method": {"known_error": "We have no test on magnets or on bands as narrow as its electrons', whose masses depend strongly on the functional and the U, and whose real carriers often hop as small polarons."}}, "run_times": {"this_property": ["r²SCAN+U+rVV10 single point with band energies, 6 runs (10 atoms, 256 k-points, spin-polarised): from 51 s (bands at 112 k-points) to 1.7 min (bands at 320 k-points) on 16 vCPUs (Intel Xeon), summing to 7.2 min.", "BoltzTraP2, band interpolation and Boltzmann transport (10 atoms, 4 bands, 638 irreducible k-points): 8 s on 4 vCPUs (Intel Xeon).", "Together these used 1.9 vCPU-hours."]}}